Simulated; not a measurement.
{"formula": "Sb2O5", "space_group": "C2/c", "property": "surface energy and band edges", "of": {"face": "(2 0 -1)", "termination": "O (out of 3 O), with half a plane of Sb at 1.19 Å, O at 2.17 Å, 2 O (out of 3 O) at 2.31 Å and O at 2.46 Å beneath it as cut"}, "method": {"name": "r²SCAN on a slab, with HSE06 for the band edges that are marked so", "program": "dft", "known_error": "In our tests on ten faces, ionisation energies were on average 0.4 eV off in HSE06 and 0.8 in r²SCAN, and up to 1.1 and 1.7 too low (MgO), and seven faces' affinities 0.3 and 0.4 eV off on average, and up to 0.9 and 1.2; the surface energy is untested."}, "notes": ["The band edges are the crystal's own, and leave out the face's states in the gap.", "The cut isn't flat, but goes round some atoms.", "The cut breaks 17.1 Sb–O (1.93 to 2.11 Å) bonds per nm², for the two new faces together.", "The slab is bare and stoichiometric. A learned potential (PET-OMat) chose its cut and starting positions, from which r²SCAN relaxed it, with its middle held. A reconstruction may have been missed.", "The values leave out spin–orbit coupling.", "The remaining notes are on the crystal's structure and ground state.", "The gap in r²SCAN is typically 20 to 30% too narrow, by our tests."], "caution": "Some of these results are doubtful; see the notes after them.", "structure": {"cell": {"a": 12.697, "b": 4.807, "c": 5.447, "beta": 103.74}, "sites": [["Sb", "8f", 0.1381, 0.241, 0.2805], ["O", "4e", 0, 0.4191, 0.25], ["O", "8f", 0.1029, 0.0848, 0.951], ["O", "8f", 0.2026, 0.4209, 0.6234]], "relaxed_in": "r²SCAN", "starting_structure": "a measured one from the Crystallography Open Database", "slab": {"atoms": 70, "thickness_A": 23.0, "surface_cell": {"a": 4.81, "b": 7.7, "gamma": 71.8}}}, "values": {"surface_energy_J_per_m2": 1.32, "ionisation_energy_eV": 10.48, "electron_affinity_eV": 9.12, "ionisation_energy_hse06_eV": 11.48, "electron_affinity_hse06_eV": 9.15, "filled_surface_states_above_valence_top_eV": 1.36, "tensile_surface_stress_averaged_over_directions_N_per_m": -1.2, "outer_atoms_move_out_from_slab_middle_A": {"O": 0.5}}, "ground_state": {"method": "r²SCAN", "program": "dft", "energy_above_hull_meV_per_atom": 0, "magnetic_order": "none"}, "notes_on_the_results": {"notes": ["The electron affinity lies outside the usual range, so it may be wrong.", "Relaxing moves O atoms by up to 1.8 Å, so the values are of a face that has rearranged, and may no longer end as it was cut."]}, "run_times": {"this_property": ["The learned potential PET-OMat, first guess at the structure, which DFT may not use (14 atoms): 10 s on 4 vCPUs (AMD EPYC).", "The learned potential PET-OMat, screening and relaxations of candidate slabs, 3 runs (at most 128 atoms): from 1.8 min (1 face) to 6.0 min (17 faces) on 16 vCPUs (Intel Xeon), summing to 10 min.", "r²SCAN relaxation in a fixed cell, 6 runs (cell with vacuum): from 9 s (28 atoms, 12 k-points, 5 steps) to 41 s (70 atoms, 15 k-points, 6 steps) on 16 vCPUs (AMD EPYC), summing to 2.3 min.", "r²SCAN single point, 6 runs: from 10 s (28 atoms, 9 k-points, cell with vacuum) to 26 s (28 atoms, 20 k-points, cell with vacuum) on 4 vCPUs (AMD EPYC), summing to 1.7 min.", "r²SCAN single point, 6 runs (cell with vacuum): from 11 s (42 atoms, 12 k-points) to 44 s (70 atoms, 24 k-points) on 16 vCPUs (AMD EPYC), summing to 2.2 min.", "r²SCAN single point with band energies, 3 runs (cell with vacuum): from 27 s (42 atoms, 20 k-points, bands at 28 k-points) to 2.0 min (70 atoms, 24 k-points, bands at 29 k-points) on 16 vCPUs (AMD EPYC), summing to 3.2 min.", "r²SCAN single point with band energies, 2 runs (14 atoms, bands at 1 k-point): 8 s (48 k-points) and 9 s (100 k-points) on 4 vCPUs (AMD EPYC).", "HSE06 single point with band energies (14 atoms, 100 k-points, bands at 3 k-points): 30 s on 16 vCPUs (AMD EPYC).", "HSE06 single point, 3 runs (cell with vacuum): from 1.7 min (28 atoms, 9 k-points) to 24 min (42 atoms, 12 k-points) on 16 vCPUs (AMD EPYC), summing to 30 min.", "Together these used 13 vCPU-hours.", "These runs were for 3 cuts of its faces together."]}}